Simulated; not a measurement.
{"formula": "BiMn(BO3)2", "space_group": "P-1", "property": "relaxed structure and formation energy", "method": {"name": "r²SCAN+U (U = 1.7 eV on Mn)", "program": "dft", "known_error": "On oxides and halides with a U in our tests, it missed measured formation enthalpies by 0.03 eV per atom and volumes by 1% on average. Its competing phases and elements may have used any of our builds. Put on one zero, their energies agreed within 0.13 meV per atom in nine of ten, but about one magnetic run in fifty ended in another state."}, "notes": ["A learned potential took the relaxation's first steps, and DFT finished it. No distortion of lower symmetry was looked for, except any that an order of spins or orbitals brings, so the crystal may be unstable against one.", "The values with spin–orbit coupling rest on a further run, with no atom moved and the spins started along c. All the others leave it out. In our tests on four compounds of Pb, formation energies lay 0.12 eV per atom below measured enthalpies on average without the coupling, and 0.03 below with it.", "The hull is built from a list of measured and predicted phases of these elements, in the same method. Most of those were relaxed by a learned potential and then loosely by DFT, which in a few left the potential's cell as it was.", "The energies of the metals with a U, and of O₂, F₂ and Cl₂, each have a shift that is fitted to measured formation enthalpies.", "A label such as O1 counts that element's sites, in the structure's order.", "Our list of phases has no other structure of this formula, so none was compared.", "Its gap is called direct or indirect in the zone of the magnetic cell, which is twice as large as the crystal's primitive cell and folds its bands.", "In our tests on oxides, the gap in r²SCAN with a U missed measured ones by 0.5 eV on average, and was about as often too wide as too narrow.", "r²SCAN+U can choose the wrong magnetic order, or give one to a crystal that really has none.", "With a U, an order of the d orbitals can distort a crystal far more than it really does."], "caution": "Some of these results are doubtful; see the notes after them.", "structure": {"cell": {"a": 4.756, "b": 4.885, "c": 5.881, "alpha": 90.99, "beta": 111.99, "gamma": 117.88}, "sites": [["Bi", "1a", 0, 0, 0], ["Mn", "1g", 0, 0.5, 0.5], ["B", "2i", 0.4861, 0.2521, 0.7189], ["O", "2i", 0.2179, 0.4881, 0.2813], ["O", "2i", 0.22, 0.2963, 0.7231], ["O", "2i", 0.4629, 0.9671, 0.7385]], "relaxed_in": "r²SCAN+U (U = 1.7 eV on Mn)", "before_relaxation": {"source": "a calculated one from the Alexandria database", "space_group": "R-3", "cell": {"a": 4.927, "c": 16.115}, "sites": [["Bi", "3a", 0, 0, 0], ["Mn", "3b", 0, 0, 0.5], ["B", "6c", 0, 0, 0.2417], ["O", "18f", 0.0322, 0.2962, 0.2438]]}}, "values": {"formation_energy_eV_per_atom": -2.202, "energy_above_hull_meV_per_atom": 23, "band_gap_eV": 1.03, "gap_is_direct": false, "least_direct_gap_eV": 1.25, "density_g_per_cm3": 5.82, "volume_Å3_per_atom": 10.89, "magnetic_order": "antiferromagnetic", "kind_of_order_is_decided_in_this_method": true, "net_moment_μB_per_formula_unit": 0.0, "formation_energy_with_spin_orbit_eV_per_atom": -2.148, "band_gap_with_spin_orbit_eV": 0.98, "dimensions_of_bonding": 3, "is_polar": false, "nearest_neighbours_Å": {"B–O": 1.35, "Mn–O": 1.94, "Bi–O": 2.36}, "neighbours": {"Bi": "6 O (2 at 2.36 and 4 at 2.40 Å) [BiO₆ octahedron, angles 85 to 95°]", "Mn": "6 O (2 at 1.94, 2 at 1.95 and 2 at 2.21 Å) [MnO₆ octahedron, uneven bonds]", "B": "3 O (1 at 1.35 and 2 at 1.39 Å)", "O1": "1 B at 1.39 Å, 1 Mn at 1.94 Å (B–O–Mn 124°) and 1 Bi at 2.40 Å", "O2": "1 B at 1.39 Å, 1 Mn at 1.95 Å (B–O–Mn 126°) and 1 Bi at 2.40 Å", "O3": "1 B at 1.35 Å, 1 Mn at 2.21 Å and 1 Bi at 2.36 Å"}, "shortest_distances_of_other_pairs_Å": {"Bi–Mn": 3.79}, "lowest_mixture_of_other_formulas": [{"formula": "BiB3O6", "space_group": "Pca2_1", "share_of_atoms": 0.5, "formation_energy_eV_per_atom": -2.396, "structure_is_from": "the Materials Project"}, {"formula": "Bi3B5O12", "space_group": "Pnma", "share_of_atoms": 0.2, "formation_energy_eV_per_atom": -2.239, "structure_is_from": "the Materials Project"}, {"formula": "BiMn2O5", "space_group": "Pbam", "share_of_atoms": 0.16, "formation_energy_eV_per_atom": -1.814, "structure_is_from": "the Materials Project"}, {"formula": "Mn3O4", "space_group": "I4_1/amd", "share_of_atoms": 0.14, "formation_energy_eV_per_atom": -2.061}], "energy_above_that_mixture_meV_per_atom": 23}, "notes_on_the_results": {"notes": ["The crystal's relaxation began in space group R-3 with 10 atoms in the primitive cell, and didn't keep that symmetry.", "Through its 6 O, Bi shares corners with 6 Mn and 6 B. Through its 6 O, Mn shares corners with 6 Bi and 6 B. Through its 3 O, B shares corners with 3 Bi and 3 Mn.", "The formation energy is relative to rhombohedral Bi, Mn's fitted energy, α-rhombohedral B and O₂'s fitted energy.", "Occupations of the d shells' natural orbitals, out of 1 for each spin, with U = 1.7 eV on Mn: Mn, majority 1.00 × 2, 0.99, 0.98, 0.44 and minority 0.23, 0.14, 0.07, 0.06, 0.04.", "The electrons with a U may settle in several states, and this is the lowest that a search found in this cell. The orbitals with a U have less symmetry than the starting structure, and the atoms were free to follow."]}, "run_times": {"relaxation_and_ground_state": ["The learned potential PET-OMat, first guess at the structure, which DFT may not use (10 atoms): 9 s on 4 vCPUs (Intel Xeon).", "r²SCAN+U single point (10 atoms, 98 k-points, spin-polarised): 14 s on 4 vCPUs (AMD EPYC).", "r²SCAN+U search for the lowest filling of the orbitals, 3 runs (spin-polarised, light settings): from 9 s (10 atoms, 3×3×3 k-mesh) to 27 s (10 atoms, 25 k-points) on 4 vCPUs (AMD EPYC), summing to 51 s.", "r²SCAN+U single point, 9 runs (spin-polarised): from 11 s (20 atoms, 24 k-points, light settings) to 42 s (10 atoms, 98 k-points) on 4 vCPUs (AMD EPYC), summing to 2.9 min.", "r²SCAN+U single point, 14 runs (spin-polarised): from 8 s (10 atoms, 168 k-points, light settings) to 29 s (20 atoms, 192 k-points) on 16 vCPUs (AMD EPYC), summing to 3.1 min.", "r²SCAN+U relaxation, 2 runs (10 atoms, spin-polarised): 26 s (180 k-points, 13 steps) and 55 s (432 k-points, 15 steps) on 16 vCPUs (AMD EPYC).", "r²SCAN+U single point with band energies, 4 runs (20 atoms, spin-polarised): from 11 s (36 k-points, bands at 15 k-points) to 43 s (192 k-points, bands at 195 k-points) on 16 vCPUs (AMD EPYC), summing to 1.8 min.", "r²SCAN+U+SOC single point with band energies (20 atoms, 36 k-points, bands at 15 k-points): 88 s on 16 vCPUs (AMD EPYC).", "Together these used 2.3 vCPU-hours."]}}